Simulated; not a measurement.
{"formula": "YBiCr2O6", "space_group": "R3", "property": "band gap", "method": {"name": "HSE06, without phonons or spin–orbit coupling, but for the values that name the coupling", "program": "dft", "known_error": "In our tests on 44 magnetic insulators of 3d metals, HSE06 missed the measured gap, mostly an edge of absorption, by 0.7 eV on average, and was usually too wide."}, "notes": ["The least direct gap is taken within one spin.", "Excitations within a partly filled d shell can absorb light far below this gap.", "That is with the moments along c, and is only an estimate, since a magnet's band edges may be other states in the two methods.", "Coordinates of k are in the reciprocal axes of the conventional cell.", "The remaining notes are on the crystal's structure and ground state.", "r²SCAN+U can choose the wrong magnetic order, or give one to a crystal that really has none."], "values": {"band_gap_eV": 3.49, "gap_type": "between opposite spins", "valence_top_at": "zone-boundary point k = (0, 0, 1.5)", "conduction_bottom_at": "zone-boundary point k = (0, 0, 1.5)", "least_direct_gap_eV": 3.64, "least_direct_gap_at": "zone-boundary point k = (0, 0, 1.5)", "band_gap_with_spin_orbit_eV": 3.17, "sizes_of_the_largest_moments_within_atomic_spheres_μB": {"Cr": 2.42}}, "structure": {"cell": {"a": 5.466, "c": 13.326}, "sites": [["Y", "3a", 0, 0, 0], ["Bi", "3a", 0, 0, 0.5001], ["Cr", "3a", 0, 0, 0.2287], ["Cr", "3a", 0, 0, 0.7293], ["O", "9b", 0.0823, 0.7335, 0.3036], ["O", "9b", 0.098, 0.3455, 0.8051]], "relaxed_in": "r²SCAN+U (U = 1 eV on Cr)", "starting_structure": "a calculated one from the Alexandria database"}, "ground_state": {"method": "r²SCAN+U", "program": "dft", "energy_above_hull_meV_per_atom": 49, "band_gap_eV": 2.71, "band_gap_with_spin_orbit_eV": 2.39, "magnetic_order": "ferrimagnetic"}, "notes_on_the_results": {"notes": ["The valence top is in the spin of the positive moments, and the conduction bottom in the other.", "The gap with spin–orbit coupling is HSE06's, less the 0.32 eV that the coupling takes from the gap in r²SCAN+U on this structure.", "The remaining notes are on the crystal's structure and ground state.", "Its opposed Cr moments are equal, as in an antiferromagnet, and it counts as ferrimagnetic only because no symmetry relates their sites."]}, "run_times": {"this_property": ["HSE06 single point with band energies (10 atoms, 4×4×4 k-mesh, bands at 1 k-point, spin-polarised): 40 s on 16 vCPUs (AMD EPYC)."]}}